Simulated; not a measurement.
{"formula": "Y5RuIr4", "space_group": "P4/mmm", "property": "magnetic moments under pressure", "method": {"name": "r²SCAN, from cells of slightly less and more volume with the shape and atoms relaxed, at 0 K", "program": "dft", "known_error": "In our tests of r²SCAN on three strongly magnetic metals, the net moment's fall with pressure was within 12% of the measured one in two of them, but three times too small in YFe₂, and in 29 crystals whose d ln m/d ln V was 1 or more, another meta-GGA found no magnetic order in half, and typically differed by a factor of two in the rest."}, "notes": ["The values leave out spin–orbit coupling."], "caution": "Some of these results are doubtful; see the notes after them.", "structure": {"cell": {"a": 3.425, "c": 16.922}, "sites": [["Y", "1a", 0, 0, 0], ["Y", "2g", 0, 0, 0.2008], ["Y", "2g", 0, 0, 0.4013], ["Ru", "1d", 0.5, 0.5, 0.5], ["Ir", "2h", 0.5, 0.5, 0.1002], ["Ir", "2h", 0.5, 0.5, 0.3003]], "relaxed_in": "r²SCAN", "starting_structure": "a calculated one from the Alexandria database"}, "values": {"log_moment_slope_with_log_volume": null, "hydrostatic_bulk_modulus_GPa": 134}, "ground_state": {"method": "r²SCAN", "program": "dft", "energy_above_hull_meV_per_atom": 25, "magnetic_order": "antiferromagnetic", "kind_of_order_is_decided_in_this_method": false}, "notes_on_the_results": {"notes": ["With 2% less and more volume (steps of 0.02 in ln V), and the shape and atoms relaxed, in the same magnetic order, the pressure changes by +2.81 and −2.55 GPa, which is a bulk modulus of 134 GPa. Each 1% of volume changes a by 0.36% and c by 0.29%.", "The integral of the spin density's size, which is 0.07 μB per atom, changes by −16.89% when squeezed and by +34.76% when stretched. Those make no single slope, as where the spin state changes. The squeezed side alone gives a d ln m/d ln V of 8.45 and the stretched side 17.38, and neither counts as a result.", "Its elastic constants didn't settle whether the structure is mechanically stable, and these results are for it with its symmetry kept.", "The remaining notes are on the crystal's structure and ground state.", "The magnetic order is undecided, since the lowest states are too close to rank with confidence. DFT often gives a metal weak moments that the real one lacks, so this one's may not be real."]}, "run_times": {"this_property": ["r²SCAN relaxation in a fixed cell, 7 runs (10 atoms, 400 k-points, spin-polarised, 3 steps): 26 to 90 s each on 16 vCPUs, summing to 6.7 min."]}}